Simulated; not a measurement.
{"formula": "C7H7LaN2O8", "space_group": "P-1", "property": "orbital make-up of the electronic states", "method": {"name": "r²SCAN+rVV10, with Löwdin's projections of the states", "program": "our DFT code", "known_error": "In our tests on 61 crystals, our DFT code and VASP agreed within 0.05 eV on a centre and 1 point on a share nine times in ten, but another choice of orbitals often changes a share by 10 to 60% of itself, and typically moves a centre by 0.1 eV, or by 0.3 for an early metal's d and 0.7 for a metal's p."}, "notes": ["Our DFT code projects the states on free atoms' orbitals, made orthogonal by Löwdin's method, and our own script averages over energy, so counts and shares are approximate.", "A shell's centre is the mean energy of the middle 80% of its filled states, over all its element's atoms, and its marks are the means around their 10% and 90% points. Its count includes its share of the bonds, so a formally empty shell has one too.", "Energies are from the valence-band top, and states are counted down to −12 eV. A shell may have gaps between its marks, so its centre is a mean and needn't be a level. Weight in a distant band can pull a mark far out, and the centre too.", "The shares of the highest filled and the lowest empty state are means over any states that are degenerate with them. Those within 0.3 eV can differ, since a flatter band nearby can outweigh that state.", "The rest of the states lies in shells that aren't named, such as most elements' outer s, or in no orbital, as between the atoms. Most metals' empty p shells aren't projected on, so their neighbours' counts and shares take in part of that weight.", "The d shell of La is wide enough to take in part of the neighbours' states, so its weight in the filled states can be too high.", "The f shell of La is empty in the free atom, so its count is mixed in from other states, and its weight in the filled states depends much on the projection.", "The remaining notes are on the crystal's structure and ground state.", "The gap in r²SCAN+rVV10 is typically 20 to 30% too narrow, by our tests."], "caution": "Some of these results are doubtful; see the notes after them.", "structure": {"cell": {"a": 7.861, "b": 8.631, "c": 8.721, "alpha": 115.24, "beta": 99.72, "gamma": 97.32}, "sites": [["La", "2i", 0.1624, 0.4206, 0.1781], ["C", "2i", 0.0716, 0.9938, 0.07], ["C", "2i", 0.1127, 0.3463, 0.7526], ["C", "2i", 0.2298, 0.2216, 0.7465], ["C", "2i", 0.2436, 0.09, 0.5899], ["C", "2i", 0.4194, 0.1288, 0.8985], ["C", "2i", 0.4324, -0.0043, 0.7414], ["C", "2i", 0.4412, 0.5263, 0.5659], ["O", "2i", 0.0119, 0.3264, 0.6159], ["O", "2i", 0.0547, 0.8492, 0.0749], ["O", "2i", 0.078, 0.7057, 0.7104], ["O", "2i", 0.1172, 0.4672, 0.9031], ["O", "2i", 0.1921, 0.1275, 0.1672], ["O", "2i", 0.2851, 0.529, 0.5049], ["O", "2i", 0.2968, 0.7315, 0.2505], ["O", "2i", 0.4913, 0.4375, 0.2794], ["N", "2i", 0.3155, 0.2388, 0.9009], ["N", "2i", 0.3431, 0.9755, 0.588], ["H", "2i", 0.0229, 0.7182, 0.6084], ["H", "2i", 0.1614, 0.6338, 0.6626], ["H", "2i", 0.1728, 0.076, 0.4648], ["H", "2i", 0.2243, 0.7801, 0.187], ["H", "2i", 0.3213, 0.817, 0.3769], ["H", "2i", 0.4938, 0.1483, 0.0242], ["H", "2i", 0.4816, 0.0936, 0.2596]], "relaxed_in": "r²SCAN+rVV10", "starting_structure": "a measured one from the Crystallography Open Database"}, "values": {"filled_shells": {"La 5d": {"electrons_per_atom": 1.1, "centre_eV": -3.37, "lower_mark_eV": -6.9, "upper_mark_eV": -0.8}, "La 4f": {"electrons_per_atom": 0.2, "centre_eV": -2.13, "lower_mark_eV": -6.1, "upper_mark_eV": -0.3}, "C 2p": {"electrons_per_atom": 2.3, "centre_eV": -5.55, "lower_mark_eV": -10.4, "upper_mark_eV": -1.1}, "O 2p": {"electrons_per_atom": 4.7, "centre_eV": -3.05, "lower_mark_eV": -6.8, "upper_mark_eV": -0.6}, "N 2p": {"electrons_per_atom": 3.5, "centre_eV": -3.97, "lower_mark_eV": -9.7, "upper_mark_eV": -0.7}, "H 1s": {"electrons_per_atom": 0.5, "centre_eV": -6.08, "lower_mark_eV": -9.2, "upper_mark_eV": -3.2}}, "shares_within_0.3_eV_of_the_valence_band_top_percent": {"O 2p": 60, "N 2p": 13, "C 2p": 13, "H 1s": 2, "La 5d": 1, "the rest": 10}, "shares_within_0.3_eV_of_the_conduction_band_bottom_percent": {"N 2p": 45, "C 2p": 42, "O 2p": 8, "La 5d": 1, "La 4f": 1, "the rest": 3}, "shares_of_the_highest_filled_state_percent": {"O 2p": 80, "C 2p": 9, "N 2p": 1, "H 1s": 1, "the rest": 9}, "shares_of_the_lowest_empty_state_percent": {"N 2p": 48, "C 2p": 40, "O 2p": 6, "La 5d": 1, "La 4f": 1, "the rest": 4}}, "ground_state": {"method": "r²SCAN+rVV10", "program": "our DFT code", "energy_above_hull_meV_per_atom": 149, "magnetic_order": "none"}, "notes_on_the_results": {"notes": ["What a shell has below the lowest energy that is counted, as in the 2s bands of N, O and F, is left out, so its count can be short. That limit may run through a band here, so the marks and centres of C 2p may depend on it."]}, "run_times": {"this_property": ["Our DFT code, r²SCAN+rVV10 single point with density of states (50 atoms, 4×4×4 k-mesh, 8×8×8 k-mesh for the density of states): 4.1 min on 16 vCPUs (AMD EPYC)."]}}